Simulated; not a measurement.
{"formula": "AgPb4O4Cl", "space_group": "P4/n", "property": "surface energy and band edges", "of": {"face": "(1 1 0)", "termination": "Pb, with O at 0.64 Å beneath it as cut"}, "method": {"name": "r²SCAN+rVV10 on a slab, with HSE06 for the band edges that are marked so", "program": "dft", "known_error": "In our tests on ten faces, ionisation energies were on average 0.4 eV off in HSE06 and 0.8 in r²SCAN, and up to 1.1 and 1.7 too low (MgO), and seven faces' affinities 0.3 and 0.4 eV off on average, and up to 0.9 and 1.2; the surface energy is untested."}, "notes": ["Layers, chains or molecules can stay where the learned potential left them, with forces under the limit, so the outer atoms' moves are unsure.", "The cut breaks 5.5 Pb–O (2.27 Å) bonds per nm², for the two new faces together.", "The slab is bare and stoichiometric. A learned potential (PET-OMat) chose its cut and starting positions, from which r²SCAN+rVV10 relaxed it, with its middle held. A reconstruction may have been missed.", "The remaining notes are on the crystal's structure and ground state.", "r²SCAN+rVV10 puts Cu's and Ag's filled d levels too high, so such a compound's gap is typically 0.8 to 1.5 eV too narrow, and can close.", "With spin–orbit coupling a gap in r²SCAN+rVV10 is usually too narrow, so it needn't be nearer the real one than the gap without."], "structure": {"origin_choice": 2, "cell": {"a": 8.156, "c": 6.251}, "sites": [["Ag", "2c", 0.25, 0.25, 0.0873], ["Pb", "8g", 0.063, 0.603, 0.2357], ["O", "8g", 0.0069, 0.8412, 0.081], ["Cl", "2c", 0.25, 0.25, 0.4943]], "relaxed_in": "r²SCAN+rVV10", "starting_structure": "a measured one from the Crystallography Open Database", "slab": {"atoms": 60, "thickness_A": 17.3, "surface_cell": {"a": 6.25, "b": 11.54, "gamma": 90.0}}}, "values": {"surface_energy_J_per_m2": 0.58, "ionisation_energy_eV": 4.91, "electron_affinity_eV": 2.41, "ionisation_energy_hse06_eV": 5.17, "electron_affinity_hse06_eV": 2.15, "gap_at_face_eV": 2.49, "tensile_surface_stress_averaged_over_directions_N_per_m": -0.1, "outer_atoms_move_out_from_slab_middle_A": {"Pb": -0.32}}, "ground_state": {"method": "r²SCAN+rVV10", "program": "dft", "energy_above_hull_meV_per_atom": 11, "magnetic_order": "none"}, "notes_on_the_results": {"notes": ["The values leave out spin–orbit coupling, which takes the crystal's gap from 2.49 to 2.39 eV, and can move both band edges."]}, "run_times": {"this_property": ["The learned potential PET-OMat, first guess at the structure, which DFT may not use (20 atoms): 8 s on 4 vCPUs (AMD EPYC).", "The learned potential PET-OMat, screening and relaxations of candidate slabs, 3 runs (at most 128 atoms): from 1.8 min (1 face) to 13 min (15 faces) on 16 vCPUs, summing to 17 min.", "r²SCAN+rVV10 relaxation in a fixed cell, 6 runs (cell with vacuum): from 15 s (40 atoms, 4 k-points, 5 steps) to 1.7 min (100 atoms, 4 k-points, 7 steps) on 16 vCPUs, summing to 4.4 min.", "r²SCAN+rVV10 single point, 9 runs (cell with vacuum): from 10 s (40 atoms, 4 k-points) to 71 s (100 atoms, 6 k-points) on 16 vCPUs, summing to 5.0 min.", "r²SCAN+rVV10 single point, 4 runs: from 12 s (20 atoms, 36 k-points) to 22 s (40 atoms, 4 k-points, cell with vacuum) on 4 vCPUs (AMD EPYC), summing to 66 s.", "r²SCAN+rVV10 single point with band energies, 3 runs (cell with vacuum): from 42 s (60 atoms, 9 k-points, bands at 11 k-points) to 2.7 min (100 atoms, 6 k-points, bands at 17 k-points) on 16 vCPUs, summing to 4.2 min.", "r²SCAN+rVV10 single point with band energies, 2 runs (20 atoms, bands at 1 k-point): 11 s (16 k-points) and 12 s (36 k-points) on 4 vCPUs (AMD EPYC).", "HSE06 single point with band energies (20 atoms, 36 k-points, bands at 3 k-points): 39 s on 16 vCPUs (AMD EPYC).", "HSE06 single point, 3 runs (4 k-points, cell with vacuum): from 36 s (40 atoms) to 2.1 min (60 atoms) on 16 vCPUs (AMD EPYC), summing to 4.1 min.", "Together these used 9.6 vCPU-hours.", "These runs were for 3 cuts of its faces together."]}}